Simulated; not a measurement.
{"material": "amorphous Sn₇₄Hf₂₆ oxide", "family": "amorphous oxide semiconductors", "design": {"base": "Sn", "second": "Hf", "second_percent": 26, "third": null, "third_percent": 0, "fourth": null, "fourth_percent": 0}, "nominal_atomic_percent": {"Hf": 8.67, "O": 66.67, "Sn": 24.67}, "method": "One cell of this glass, which learned potentials quenched from the melt and DFT then relaxed. One cell's values scatter about the glass's. Springs kept the hot anions from pairing. So fast a quench leaves more disorder than a real glass has, and the composition may really crystallise or unmix. VASP then calculated the cells in r²SCAN+rVV10 at one k-point, without spin. A learned potential proposes how the ions follow a strain or a field, and directions in which it slides are pinned. That can leave one cell's modulus a fifth too high. The moduli are Voigt's averages, an upper bound. Neighbours are counted within 1.32 times the cation's usual distance to its three nearest anions, and their means are over the cations. The mean bond length averages each kind of bond's median. The formation energy is from the elements' crystals and molecules, with no correction. The electrons' responses are plain r²SCAN's. The spectrum is of independent electrons on a finer mesh, with the empty bands raised by HSE06's shift. Tauc's line is fitted where α is 30,000 to 200,000 per cm, and no gap is given where it ends well below the cells' lowest transitions. The index is at 633 nm, from ε∞ in a finite field, with that spectrum's dispersion.", "check_against_measurements": {"summary": "Against measurements on dense films and bulk glasses of oxides and oxynitrides, this method's mean error, and its root-mean-square error in a change, were: density 1% low and 5% (45 cases); Young's modulus 18% low and 21% (29 cases); index 1% high and 3% (34 cases); dielectric constant κ 3% low and 37% (76 cases); Tauc gap 13% low and 23% (31 cases, and 1 with no value). Over amorphous materials of all sorts, they were 1% high and 2% for 50 bond lengths, and 1% high and 13% for 53 coordination numbers. No formation energy or thermal conductivity was compared.", "properties": {"density": {"bar": "met", "least_change_taken_as_resolved": "12%"}, "Young's modulus": {"bar": "missed, with an error in a change of 21% (23% among films), against a bar of 11% and 64% for predicting no change", "least_change_taken_as_resolved": "26%"}, "refractive index": {"bar": "missed, with an error in a change of 4.1% among films, against a bar of 3.5% and 19% for predicting no change", "least_change_taken_as_resolved": "7%"}, "dielectric constant κ": {"bar": "missed, with an error in a change of 37% (45% among films), against a bar of 15% and 90% for predicting no change", "least_change_taken_as_resolved": "57%"}, "mean bond length": {"bar": "missed, with an error in a change of 2.7% among films, against a bar of 2% and 22% for predicting no change", "least_change_taken_as_resolved": "4%"}, "mean coordination number": {"bar": "missed, with an error in a change of 13% (15% among films), against a bar of 10% and 69% for predicting no change", "least_change_taken_as_resolved": "17%"}}}, "atoms_in_the_cell": {"Hf": 9, "O": 68, "Sn": 25}, "density_g_per_cm3": 7.362, "youngs_modulus_gpa": 132.975, "mean_coordination": 6.088, "mean_bond_length_angstrom": 2.083, "formation_energy_ev_per_atom": -2.258, "bulk_modulus_gpa": 116.533, "shear_modulus_gpa": 50.761, "failures": [], "structure_from_the_learned_potential": {"cubic_cell_side_angstrom": 10.871, "positions_angstrom": {"Hf": [[1.415, 10.176, 9.745], [4.893, 5.741, 0.572], [9.26, 0.647, 3.936], [10.258, 4.562, 7.869], [3.008, 4.348, 3.022], [9.167, 8.43, 7.538], [1.262, 7.517, 6.974], [4.502, 7.458, 3.39], [10.82, 6.43, 3.758]], "O": [[9.612, 5.087, 4.668], [4.998, 4.454, 2.214], [6.245, 6.093, 6.753], [6.154, 3.353, 5.338], [2.013, 0.415, 3.327], [0.42, 7.892, 5.082], [5.681, 9.366, 3.296], [0.434, 3.08, 6.615], [3.145, 3.243, 4.813], [10.755, 0.076, 5.41], [0.694, 7.624, 2.272], [3.255, 6.351, 2.042], [3.388, 2.167, 7.187], [3.38, 7.638, 7.734], [5.175, 1.355, 9.559], [9.146, 2.528, 8.071], [7.021, 5.272, 0.049], [4.203, 5.698, 4.37], [5.305, 1.459, 3.774], [6.533, 6.999, 3.989], [9.956, 5.278, 2.082], [1.961, 9.355, 6.147], [0.456, 9.015, 0.185], [4.501, 8.096, 5.423], [5.336, 6.709, 9.551], [10.733, 2.241, 3.259], [7.928, 10.418, 4.818], [6.192, 1.372, 7.109], [3.034, 5.783, 10.534], [0.416, 5.984, 10.677], [7.512, 4.568, 3.427], [0.151, 0.715, 8.796], [2.925, 8.597, 10.619], [6.055, 2.139, 1.219], [2.229, 5.939, 6.057], [5.435, 7.583, 1.403], [8.113, 2.088, 3.02], [9.154, 7.688, 3.24], [3.993, 0.118, 5.333], [6.563, 3.718, 8.532], [8.487, 10.342, 7.839], [4.05, 4.597, 7.402], [8.943, 1.913, 5.598], [6.086, 9.581, 10.169], [7.892, 7.636, 8.655], [10.371, 6.543, 7.265], [3.12, 10.091, 8.596], [3.013, 8.945, 3.378], [1.531, 3.697, 1.328], [4.641, 10.72, 1.345], [1.34, 5.066, 3.7], [8.044, 9.791, 2.008], [8.878, 5.193, 9.213], [10.492, 10.093, 3.012], [1.427, 4.918, 8.235], [2.852, 2.756, 9.816], [10.841, 3.47, 9.613], [8.807, 7.542, 0.407], [2.265, 0.598, 0.282], [5.54, 9.465, 7.748], [0.289, 8.826, 8.256], [7.781, 1.309, 9.973], [8.823, 3.398, 0.485], [4.97, 3.857, 10.487], [10.561, 0.942, 0.736], [8.338, 7.716, 5.797], [3.313, 2.254, 2.181], [8.347, 4.67, 6.762]], "Sn": [[4.016, 10.78, 3.261], [7.002, 5.877, 8.68], [4.079, 1.636, 0.406], [7.615, 8.678, 4.077], [6.269, 3.045, 3.042], [7.68, 5.797, 5.182], [6.237, 9.44, 1.269], [4.283, 6.299, 6.326], [1.651, 4.333, 10.254], [3.835, 9.558, 6.675], [1.798, 7.226, 0.663], [9.751, 1.885, 10.096], [7.55, 2.829, 6.768], [9.849, 8.735, 1.585], [9.376, 3.706, 3.104], [1.256, 1.669, 1.821], [6.94, 3.164, 10.615], [9.22, 5.621, 0.274], [2.253, 3.935, 6.555], [10.372, 1.257, 6.95], [4.462, 8.525, 9.329], [1.187, 9.654, 4.284], [4.487, 3.078, 8.651], [4.641, 2.003, 5.612], [6.713, 0.051, 8.659]]}}, "structure_relaxed_by_dft": {"cubic_cell_side_angstrom": 10.85, "positions_angstrom": {"Hf": [[1.412, 10.133, 9.702], [4.888, 5.729, 0.557], [9.232, 0.639, 3.892], [10.222, 4.551, 7.842], [3.002, 4.333, 3.011], [9.179, 8.413, 7.519], [1.28, 7.486, 6.969], [4.495, 7.442, 3.378], [10.8, 6.427, 3.752]], "O": [[9.615, 5.095, 4.712], [5.004, 4.46, 2.21], [6.227, 6.081, 6.754], [6.118, 3.362, 5.335], [2.025, 0.429, 3.345], [0.395, 7.889, 5.095], [5.683, 9.345, 3.293], [0.415, 3.047, 6.611], [3.131, 3.221, 4.794], [10.716, 0.066, 5.394], [0.696, 7.614, 2.27], [3.251, 6.33, 2.029], [3.37, 2.151, 7.169], [3.38, 7.605, 7.728], [5.168, 1.348, 9.527], [9.109, 2.527, 8.054], [6.998, 5.262, 0.059], [4.185, 5.681, 4.354], [5.306, 1.454, 3.761], [6.514, 6.976, 3.975], [9.916, 5.256, 2.105], [1.984, 9.315, 6.127], [0.436, 8.991, 0.171], [4.51, 8.076, 5.41], [5.331, 6.704, 9.533], [10.729, 2.225, 3.292], [7.889, 10.414, 4.805], [6.18, 1.349, 7.077], [3.02, 5.778, 10.499], [0.398, 5.967, 10.668], [7.513, 4.551, 3.467], [0.15, 0.716, 8.798], [2.897, 8.579, 10.574], [6.031, 2.129, 1.199], [2.212, 5.921, 6.028], [5.413, 7.586, 1.39], [8.105, 2.093, 2.98], [9.128, 7.697, 3.24], [3.995, 0.112, 5.323], [6.543, 3.706, 8.506], [8.526, 10.362, 7.79], [4.027, 4.575, 7.378], [8.917, 1.931, 5.552], [6.093, 9.564, 10.148], [7.883, 7.648, 8.64], [10.349, 6.547, 7.268], [3.151, 10.082, 8.58], [3.008, 8.924, 3.363], [1.516, 3.686, 1.321], [4.633, 10.681, 1.33], [1.331, 5.044, 3.697], [8.061, 9.847, 1.977], [8.856, 5.195, 9.193], [10.494, 10.083, 3.002], [1.418, 4.914, 8.202], [2.834, 2.74, 9.793], [10.819, 3.46, 9.574], [8.758, 7.523, 0.45], [2.241, 0.58, 0.288], [5.564, 9.432, 7.723], [0.329, 8.829, 8.24], [7.771, 1.28, 9.947], [8.796, 3.391, 0.452], [4.951, 3.863, 10.453], [10.509, 0.953, 0.776], [8.31, 7.698, 5.803], [3.32, 2.258, 2.17], [8.324, 4.662, 6.757]], "Sn": [[4.017, 10.758, 3.252], [6.995, 5.882, 8.669], [4.058, 1.61, 0.393], [7.591, 8.656, 4.1], [6.265, 3.04, 3.015], [7.651, 5.786, 5.186], [6.254, 9.428, 1.268], [4.269, 6.275, 6.31], [1.641, 4.324, 10.226], [3.853, 9.536, 6.665], [1.793, 7.204, 0.664], [9.732, 1.885, 10.091], [7.521, 2.823, 6.744], [9.829, 8.737, 1.58], [9.384, 3.698, 3.183], [1.251, 1.661, 1.828], [6.919, 3.142, 10.571], [9.183, 5.603, 0.29], [2.226, 3.913, 6.524], [10.303, 1.225, 6.949], [4.466, 8.515, 9.314], [1.191, 9.644, 4.287], [4.464, 3.068, 8.632], [4.631, 1.995, 5.598], [6.723, 0.042, 8.627]]}}, "run_times": ["melt and quench on the learned potential PET-MAD-S 1.6 (with VASP's single points, to correct its pressure), 6 runs (99 to 102 atoms): 2,201 to 5,829 s each on 16 vCPUs (AMD EPYC, Intel Xeon).", "r²SCAN+rVV10 relaxation in VASP, 6 runs (99 to 102 atoms): 496 to 2,157 s each on 16 vCPUs (AMD EPYC, Intel Xeon).", "r²SCAN response to a field in VASP, 4 runs (99 to 102 atoms): 1,207 to 2,311 s each on 16 vCPUs (AMD EPYC, Intel Xeon).", "r²SCAN+rVV10 force constants in VASP, 4 runs (99 to 102 atoms): 431 to 1,086 s each on 16 vCPUs (AMD EPYC).", "r²SCAN+rVV10 elastic constants in VASP, 5 runs (99 to 102 atoms): 1,103 to 1,270 s each on 16 vCPUs (AMD EPYC, Intel Xeon).", "HSE06 levels in VASP, 4 runs (99 to 102 atoms): 248 to 405 s each on 16 vCPUs (AMD EPYC, Intel Xeon).", "r²SCAN optical spectrum in VASP, 4 runs (99 to 102 atoms): 1,316 to 2,142 s each on 16 vCPUs (AMD EPYC, Intel Xeon).", "r²SCAN+rVV10 elastic constants in VASP, with no result: 1,232 s on 16 vCPUs (AMD EPYC)."]}